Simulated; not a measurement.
{"formula": "MgSiP2", "space_group": "I-42d", "property": "an insulator's band gap by Slater's half-occupation idea, a semilocal stand-in for GW", "method": {"name": "the DFT-1/2 method, starting from the crystal as relaxed in r²SCAN", "program": "VASP 6.6.1; Quantum ESPRESSO 7.5 for the free atoms' tabulated potentials", "run_in": "PBEsol-1/2", "in_general": "Ferreira, Marques and Teles's method (2008) adds to PBEsol the change in an atom's potential on losing half an electron, cut off to give the widest gap. It is self-consistent, without spin–orbit coupling. Against Tran and Blaha's measured gaps (2017), ours average 0.3 eV too wide for 32 semiconductors (at worst 1.0), and too narrow for five wide-gap oxides (0.5), seven wide-gap halides (1.0), and copper(I) oxide and halides (0.9). Quantum ESPRESSO's atomic code gives that change in the potential, and VASP the levels. Our own scripts trim the change, add it to the PAW data, choose the shells and radii, and find the band edges.", "caveats": ["Its base functional and its rule for d shells were kept here partly because the alternatives overshot measured gaps further, and this crystal may have been among those compared."]}, "structure": {"cell": {"a": 5.721, "c": 10.195}, "sites": [["Mg", "4a", 0, 0, 0], ["Si", "4b", 0, 0, 0.5], ["P", "8d", 0.2927, 0.25, 0.125]], "relaxed_in": "r²SCAN", "starting_structure": "a calculated one from the Open Quantum Materials Database"}, "values": {"band_gap_in_PBEsol-1/2_in_eV": 2.73, "excess_of_the_least_direct_gap_over_the_band_gap_in_PBEsol-1/2_in_eV": 0}, "notes_on_the_results": {"notes": ["Band gap in PBEsol-1/2, by VASP, on the structure that r²SCAN gave: 2.73 eV, direct, at Γ.", "In plain PBEsol, the valence top's projection on the atoms' orbitals is 92% P p. Half an electron was taken from P 3p.", "The radius was scanned on a coarser k-mesh, where plain PBEsol gives a gap of 1.19 eV. With P 3p's potential cut off at 1.69, 1.98 and 2.31 Å, the gap is 2.57, 2.72 and 2.47 eV, so 1.94 Å was taken, at the peak of a curve through those.", "With the correction, the projection is 95% P p at the valence top, and 35% P d, 34% Si p and 18% P s at the conduction bottom.", "Band gap in r²SCAN itself, by our DFT code in the ground state: 1.62 eV, direct, at Γ."]}, "run_times": {"this_calculation": ["VASP, PBEsol-1/2 ground state and band-edge search, with the coarser runs that choose the correction (8 atoms, 75 k-points): 43 s on 16 vCPUs (Intel Xeon)."]}}